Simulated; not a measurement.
{"formula": "K6FeS4", "space_group": "P6_3mc", "property": "orbital make-up of the electronic states", "method": {"name": "r²SCAN+rVV10, with Löwdin's projections of the states", "program": "our DFT code", "known_error": "In our tests on 61 crystals, our DFT code and VASP agreed within 0.05 eV on a centre and 1 point on a share nine times in ten, but another choice of orbitals often changes a share by 10 to 60% of itself, and typically moves a centre by 0.1 eV, or by 0.3 for an early metal's d and 0.7 for a metal's p."}, "notes": ["Our DFT code projects the states on free atoms' orbitals, made orthogonal by Löwdin's method, and our own script averages over energy, so counts and shares are approximate.", "A shell's centre is the mean energy of the middle 80% of its filled states, over all its element's atoms, and its marks are the means around their 10% and 90% points. Its count includes its share of the bonds, so a formally empty shell has one too.", "Energies are from the valence-band top, and states are counted down to −12 eV, or −17 for K 3p and S 3p. A shell may have gaps between its marks, so its centre is a mean and needn't be a level. Weight in a distant band can pull a mark far out, and the centre too.", "The shares of the highest filled and the lowest empty state are means over any states that are degenerate with them. Those within 0.3 eV can differ, since a flatter band nearby can outweigh that state.", "The remaining notes are on the crystal's structure and ground state.", "Without a U, the gap in r²SCAN+rVV10 of a compound with moments on an open d shell can be several times too narrow.", "r²SCAN+rVV10 can choose the wrong magnetic order, or give one to a crystal that really has none.", "r²SCAN puts the magnetic metals Cr, Fe and Co too low in energy beside many of their compounds, so this crystal's energy above the hull may be too high."], "caution": "Some of these results are doubtful; see the notes after them.", "structure": {"cell": {"a": 9.743, "c": 7.571}, "sites": [["K", "6c", 0.1468, 0.8532, 0], ["K", "6c", 0.4719, 0.5281, 0.3205], ["Fe", "2b", "1/3", "2/3", 0.7035], ["S", "2b", "1/3", "2/3", 0.022], ["S", "6c", 0.1981, 0.8019, 0.607]], "relaxed_in": "r²SCAN+rVV10", "starting_structure": "a guess, made by putting other elements into another crystal's structure, and relaxing or resizing it with learned potentials"}, "values": {"filled_shells": {"K 3p": {"electrons_per_atom": 6.0, "centre_eV": -15.16, "lower_mark_eV": -15.5, "upper_mark_eV": -14.9}, "Fe 3d": {"electrons_per_atom": 6.4, "centre_eV": -3.31, "lower_mark_eV": -4.7, "upper_mark_eV": -0.5}, "S 3p": {"electrons_per_atom": 5.3, "centre_eV": -2.87, "lower_mark_eV": -4.2, "upper_mark_eV": -1.9}}, "shares_within_0.3_eV_of_the_valence_band_top_percent": {"Fe 3d": 82, "S 3p": 12, "the rest": 6}, "shares_within_0.3_eV_of_the_conduction_band_bottom_percent": {"Fe 3d": 51, "S 3p": 6, "the rest": 43}, "shares_of_the_highest_filled_state_percent": {"Fe 3d": 82, "S 3p": 15, "the rest": 4}, "shares_of_the_lowest_empty_state_percent": {"S 3p": 2, "the rest": 98}}, "ground_state": {"method": "r²SCAN+rVV10", "program": "our DFT code", "energy_above_hull_meV_per_atom": 26, "magnetic_order": "antiferromagnetic", "kind_of_order_is_decided_in_this_method": false}, "notes_on_the_results": {"notes": ["The highest energy at which K 3p holds most of the states is −14.83 eV, and the next band begins 1.80 eV above that.", "The rest of the states lies in shells that aren't named, such as most elements' outer s, or in no orbital, as between the atoms. At the conduction-band bottom it is so large that the named shells are a poor description. Most metals' empty p shells aren't projected on, so their neighbours' counts and shares take in part of that weight.", "The remaining notes are on the crystal's structure and ground state.", "A distortion to a lower symmetry strains the crystal by up to 0.3% and shifts atoms by up to 0.05 Å, which is averaged out in the structure that is given."]}, "run_times": {"this_property": ["Our DFT code, r²SCAN+rVV10 single point with density of states (44 atoms, 36 k-points, 192-point k-mesh for the density of states, spin-polarised): 35 min on 16 vCPUs (Intel Xeon)."]}}